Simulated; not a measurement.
{"material": "amorphous Si₃₇Se₆₃", "nominal_atomic_percent": {"Se": 63.0, "Si": 37.0}, "how_its_cells_were_made": "A learned potential (a NEP) cooled 6 melts of about 100 atoms (starting temperature 1200 K) at 0.7 K/ps, under 0.3 GPa, and another, PET-MAD, annealed them. VASP, in r²SCAN+rVV10 without spin, then relaxed each glass's atoms and volume at 0 K. The melts were cooled under a load, which was chosen to bring six trial glasses near their measured densities. So fast a quench leaves more disorder than a real glass has, and the composition may really crystallise or unmix.", "cell": "Number 1 of 6. One cell's values scatter about the glass's.", "atoms_in_the_cell": {"Se": 63, "Si": 37}, "structure": {"method": "A learned potential's quench, last relaxed in r²SCAN+rVV10 by our DFT code.", "cubic_cell_side_angstrom": 14.568, "positions_angstrom": {"Se": [[7.81, 2.21, 1.04], [14.31, 10.85, 8.86], [8.3, 11.21, 4.55], [13.04, 9.05, 2.32], [6.41, 12.68, 7.38], [9.53, 14.19, 11.17], [5.99, 6.76, 3.89], [4.72, 9.98, 9.43], [9.25, 8.97, 1.79], [14.18, 8.22, 11.25], [11.98, 4.95, 4.88], [9.15, 7.67, 5.24], [14.14, 13.31, 1.73], [5.1, 10.45, 2.68], [10.43, 5.81, 7.8], [14.15, 14.54, 9.09], [2.36, 1.98, 8.5], [2.14, 11.6, 11.51], [8.33, 4.07, 4.96], [11.01, 4.07, 1.76], [10.1, 2.89, 12.73], [9.61, 5.88, 10.95], [3.16, 13.38, 0.18], [1.65, 4.6, 13.38], [7.96, 9.84, 8.29], [5.19, 10.7, 13.58], [11.59, 9.28, 13.45], [7.23, 8.61, 11.62], [1.98, 9.88, 0.41], [12.47, 5.76, 13.41], [11.22, 0.42, 3.25], [13.24, 12.96, 12.81], [1.67, 0.91, 11.98], [12.77, 8.48, 6.01], [10.84, 11.99, 1.4], [5.98, 5.15, 12.1], [4.5, 13.95, 4.42], [2.29, 7.95, 3.32], [4.82, 7.35, 0.53], [1.78, 11.35, 4.36], [3.25, 7.95, 12.26], [6.17, 1.83, 7.1], [2.04, 1.89, 0.99], [6.5, 6.89, 7.64], [2.89, 12.87, 7.78], [10.3, 12.38, 7.7], [1.05, 7.6, 7.73], [6.8, 13.22, 1.5], [5.9, 14.11, 12.41], [8.7, 6.09, 14.3], [14.44, 4.93, 2.01], [10.17, 2.08, 7.14], [13.34, 2.17, 13.99], [3.38, 5.55, 6.2], [8.5, 11.51, 13.22], [2.99, 5.05, 9.99], [4.41, 9.34, 6.1], [3.58, 4.53, 2.46], [11.07, 8.98, 9.55], [14.01, 3.59, 10.5], [8.02, 0.2, 4.64], [12.61, 11.87, 4.95], [0.94, 0.06, 5.48]], "Si": [[10.26, 4.16, 6.21], [8.13, 13.76, 12.91], [9.81, 11.91, 11.38], [2.66, 13.14, 5.54], [4.2, 9.51, 0.84], [7.8, 6.62, 12.2], [2.86, 9.54, 10.65], [5.0, 7.11, 5.91], [6.17, 14.42, 5.93], [12.94, 9.94, 10.44], [10.67, 0.45, 1.0], [1.03, 2.39, 13.54], [9.68, 9.46, 4.0], [10.29, 5.16, 12.95], [4.54, 6.48, 10.97], [3.42, 9.77, 4.12], [12.01, 9.74, 4.27], [0.61, 1.86, 10.07], [8.33, 11.57, 6.84], [8.37, 0.05, 0.51], [11.18, 6.83, 5.91], [1.39, 0.09, 7.75], [5.36, 13.01, 14.31], [9.73, 10.8, 9.3], [2.92, 11.41, 13.6], [4.9, 7.71, 9.05], [1.81, 4.15, 1.05], [12.3, 12.98, 3.02], [12.4, 13.56, 0.25], [11.27, 9.72, 1.07], [0.9, 8.97, 9.51], [12.91, 4.19, 0.45], [9.97, 2.59, 0.39], [8.16, 2.05, 5.99], [3.0, 6.53, 8.26], [4.1, 6.73, 2.61], [11.93, 11.19, 12.15]]}}, "density": {"method": "The volume that VASP's r²SCAN+rVV10 gave after the learned potential's quench.", "known_error": "It was about 4% under the measured density in 32 chalcogenide glasses and films.", "g_per_cm3": 3.23}, "thermal_conductivity": {"method": "Calculated by the harmonic theory of Allen and Feldman, in r²SCAN+rVV10 without spin, by our plane-wave PAW DFT code. That relaxed the cell's atoms again at its volume, to 0.003 eV/Å, and found its force constants by perturbation theory, at 300 eV and Γ. They were interpolated to 4×4×4 wavevectors, with the long-ranged forces of the Born charges. A mode's diffusivity sums its couplings to the others by the heat flux, and we gave that sum's delta function a Gaussian's standard deviation of 0.52 meV, which is four spacings of the lower half of the modes. The modes have Bose–Einstein statistics, and the structure is frozen at every temperature. Anharmonicity, the long free paths of sound waves, any electrons' heat and a film's interfaces are left out.", "known_error": "It usually reads low, and it failed its check on changes. For about 35 chalcogenide glasses and films at room temperature, it gave a median of about 0.75 of the measured value, and 0.6 to 1.15 for eight in ten. Most bulk selenides read about 0.7, as did Ge₂Sb₂Te₅, the best-measured film, while one laboratory's films and two Te-rich glasses mostly read high. It followed the changes among bulk Ge–Ga–Se glasses, but among like tellurides it did worse than assuming none. Other temperatures are unchecked, and many such glasses soften or crystallise below 600 K.", "at_300_k_w_per_m_k": 0.167, "along_x_y_and_z_at_300_k_w_per_m_k": [0.14, 0.177, 0.184], "by_temperature_w_per_m_k": {"100 K": 0.128, "150 K": 0.145, "200 K": 0.156, "250 K": 0.163, "300 K": 0.167, "400 K": 0.172, "500 K": 0.175, "600 K": 0.177}}, "dielectric_response": {"method": "Perturbation theory in r²SCAN+rVV10 by our DFT code, on one shifted k-point, with the ions' part from the harmonic modes at Γ. One soft mode can dominate that part in a cell.", "known_error": "These weren't checked against measurements, and defect levels in a quenched cell's gap can inflate them. In 99 chalcogenide cells the electronic constant was a median 6% above that of a method in VASP, and the static one 9%.", "electronic_dielectric_constant": 4.84, "static_dielectric_constant": 6.49, "mean_born_charges_e": {"Se": -1.15, "Si": 1.96}}, "run_times": ["r²SCAN+rVV10 relaxation, perturbation theory with a field and Allen–Feldman sums in our DFT code (100 atoms): 739 s on 16 vCPUs (AMD EPYC)."]}